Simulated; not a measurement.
{"formula": "C12H16CaN12O16Rb2", "space_group": "C2/m", "property": "effective masses", "method": {"name": "r²SCAN+rVV10 without spin–orbit coupling or phonons, as the bare bands' conductivity masses, averaged over each edge's carriers at 300 K", "program": "The DFT code and BoltzTraP2 26.3.1"}, "notes": ["A carrier's mass is the harmonic mean over directions.", "The distance to the next band is the least at one k-point, among the states within 0.1 eV of the edge.", "A density-of-states mass gives the effective density of states at 300 K, and can lie under the conductivity mass where a band isn't parabolic.", "Values are capped at 50 mₑ. A heavier mass is only rough, and the interpolation's noise can make it far too light.", "Coordinates of k are in the reciprocal axes of the conventional cell.", "The remaining notes are on the crystal's structure and ground state.", "The gap in r²SCAN+rVV10 is typically 20 to 30% too narrow, by our tests."], "caution": "Some of these results are doubtful; see the notes after them.", "structure": {"cell": {"a": 10.555, "b": 16.5, "c": 6.89, "beta": 98.51}, "sites": [["Rb", "4i", 0.3616, 0, 0.2282], ["Ca", "2a", 0, 0, 0], ["C", "4g", 0, 0.3186, 0], ["C", "4h", 0, 0.3101, 0.5], ["C", "8j", 0.1023, 0.1812, 0.5911], ["C", "8j", 0.1026, 0.1896, 0.092], ["O", "4g", 0, 0.3928, 0], ["O", "4h", 0, 0.3842, 0.5], ["O", "4i", 0.101, 0, 0.3324], ["O", "4i", 0.1879, 0, 0.8527], ["O", "8j", 0.1994, 0.1463, 0.677], ["O", "8j", 0.1988, 0.1543, 0.1782], ["N", "4g", 0, 0.1487, 0], ["N", "4h", 0, 0.14, 0.5], ["N", "8j", 0.1009, 0.2649, 0.5896], ["N", "8j", 0.1001, 0.2735, 0.0916], ["H", "8j", 0.0707, 0.0476, 0.3976], ["H", "8j", 0.1767, 0.3043, 0.1685], ["H", "8j", 0.1783, 0.2954, 0.6665], ["H", "8j", 0.1981, 0.0482, 0.7729]], "relaxed_in": "r²SCAN+rVV10", "starting_structure": "a measured one from the Crystallography Open Database"}, "values": {"electron_mass_mₑ": 3.6, "electron_masses_by_direction_mₑ": {"at 23° from the normal to the ab plane": 1.4, "at 8° from [10−1]": 10, "along b": 32}, "electron_density_of_states_mass_mₑ": 4.7, "effective_density_of_conduction_states_at_300_K_per_cm3": 2.6e+20, "conduction_bottom_at": "zone-boundary point k = (0, 1, 0)", "distance_to_the_next_conduction_band_eV": 0.02, "hole_mass_mₑ": 23, "hole_masses_by_direction_mₑ": {"at 7° from [101]": 12, "along b": 36, "at 20° from c": "over 50"}, "hole_density_of_states_mass_mₑ": 18, "effective_density_of_valence_states_at_300_K_per_cm3": 1.9e+21, "valence_top_at": "near k = (0.25, 0.08, −0.22)", "distance_to_the_next_valence_band_eV": 0.0}, "ground_state": {"method": "r²SCAN+rVV10", "program": "dft", "energy_above_hull_meV_per_atom": 4, "magnetic_order": "none"}, "notes_on_the_results": {"notes": ["Holes, whose edge lies at a point near k = (0.25, 0.08, −0.22): 11.5 mₑ at 7° from [101], 36.2 along b and 67 at 20° from c, with a harmonic mean of 23.1. Their density-of-states mass, with all bands and valleys, is 17.6 mₑ. At the edge's own wavevector, the next band lies 0.05 eV lower. Among the states within 0.1 eV of the edge, that vertical distance falls to zero.", "HSE06 puts the valence top at zone-boundary point k = (0, 0, 0.5), so the holes' masses may differ from these."], "on_the_method": {"known_error": "We have no test on bands as narrow as its electrons' and holes', whose masses depend strongly on the functional, and whose real carriers often hop as small polarons."}}, "run_times": {"this_property": ["r²SCAN+rVV10 single point with band energies, 6 runs (59 atoms, 24 k-points): from 10 s (bands at 1 k-point) to 1.9 min (bands at 320 k-points) on 16 vCPUs (AMD EPYC), summing to 5.3 min.", "BoltzTraP2, band interpolation and Boltzmann transport (59 atoms, 13 bands, 491 irreducible k-points): 5 s on 4 vCPUs (AMD EPYC).", "Together these used 85 vCPU-minutes."]}}